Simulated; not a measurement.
{"fragment": "CH3N(CH2)CH2", "formula": "C3H7N", "face": "Ni₂Al₃(10-11)", "about": "Part of a network of reactions for the thermal atomic layer deposition of Ni2Al3 on itself. The slab was cut from the crystal at rev-vdW-DF2's lattice (a = 4.023, c = 4.895 Å), and is 8.5 Å thick, with its lowest 56% of atoms held and Al outermost. In rev-vdW-DF2 it had the lowest surface energy of 27 endings of 9 low-index faces that aren't polar, each in its smallest cell, at chemical potentials midway between those of the film's equilibria with its two neighbouring solids. In rev-vdW-DF2's tests of this slab with Cl, CO and an adatom, a finer k-mesh than the energies' moved an energy of adsorption by up to 0.01 eV (0.9%), a wider cell (where the site was the same) by 0.01 eV (0.9%), and more held layers by 0.04 eV (2.9%), where the percentages are of those energies' mean size.", "method": "Plane-wave PAW DFT. rev-vdW-DF2 made the structures and vibrations, from starts that learned potentials proposed, and r²SCAN+rVV10, optB88-vdW and RPBE are single points on those structures. optB88-vdW is close kin to rev-vdW-DF2, so their agreement shows little, and RPBE has no dispersion, so it binds large fragments too weakly. A star marks what is adsorbed. Each fragment is alone in its cell on a clean face, where a film that grows is crowded and rough. Energies are electronic, with no zero-point energy unless they say so. The slab is Al60Ni30, with its lowest 50 atoms held, in a cell of 1.21 nm² by 25 Å, with a dipole correction. Its k-mesh is 2×2 shifted for structures and 3×3 for energies, which are extrapolated from a Gaussian smearing of 0.2 eV. Each energy had a search for lower electronic states. rev-vdW-DF2's also tested for a magnet, and the other methods have spin only where it found one. Free molecules and solids were relaxed in rev-vdW-DF2 too, in cells and meshes of their own, and each method has one cutoff for them and the slab. Atoms count as bonded within 1.22 times the sum of their covalent radii plus 0.1 Å, and hollows of different stacking aren't told apart. Wavenumbers are with the slab held still, so by the reduced mass the stretch of a bond to one of its atoms is too low, by up to about half where that atom is much the lighter.", "search": "The learned potential PET-MAD relaxed 112 starts, which were made by docking it at random sites. It then tried 64 changes to the lowest. Another learned potential relaxed 144 more starts. DFT relaxed 3 of the proposed structures.", "known_errors": ["Against 9 binding energies of H, O and small molecules on Ru, Rh and Ir, derived from measurements, the mean absolute error was 0.33 eV (29% of the mean size) in rev-vdW-DF2, 0.49 (43%) in r²SCAN+rVV10, 0.33 (29%) in optB88-vdW and 0.29 (25%) in RPBE. In rev-vdW-DF2, all of them were too strong. RPBE's error is mostly that of NH₃ and two alkanes, which it binds too weakly or not at all. In rev-vdW-DF2, 7 differences between them of over 0.2 eV (0.61 on average) were 25% off, and 100% had the right sign. So rev-vdW-DF2 missed our pass mark (0.2 eV and 25%, with differences under 50% off and 85% right in sign). Trends between faces are barely tested. No measured case had a halogen, a precursor or a large ligand, or was on Mo or a compound.", "A random 75 early fragments were searched again, about three times as hard and from another seed. In rev-vdW-DF2 that found a state over 0.1 eV lower (3% of a mean formation energy) in 6 of them, by at most 0.8 eV. The larger ones among them had had about 50 to 65 starts on PET-MAD, where later ones have 112."], "formation_energy_eV": {"reaction": "3 CH4(g) + NH3(g) → CH3N(CH2)CH2* + 4 H2(g)", "rev-vdW-DF2": 1.37, "r²SCAN+rVV10": 1.64, "optB88-vdW": 1.24, "RPBE": 2.74, "range": "1.50 eV, 86% of their mean size (0.40 eV without RPBE)", "signs": "agree"}, "in_rev-vdW-DF2": {"bonded": "C to 1 Al (×2); N to 1 Al", "bonds_to_the_slab_Å": {"C1–Al(s)": [2.06], "N4–Al(s)": [2.04], "C5–Al(s)": [2.06]}, "own_bonds_Å": {"C1–N4": 1.52, "N4–C5": 1.52, "N4–C8": 1.48}, "bader_charge_e": -1.53, "bader_charges_e": {"C1": -0.35, "N4": -1.12, "C5": -0.35, "C8": 0.3}, "work_function_eV": {"clean": 3.87, "with_it": 3.51}, "largest_move_of_a_slab_atom_Å": 0.28, "poses_and_their_eV_above_it_on_the_structures_mesh": [["C to 1 Al (×2); N to 1 Al", 0.0], ["C to 1 Al (×2); N to 1 Al", 0.31], ["C to 1 Al (×2); N to 1 Al", 0.48]], "structure_Å": "C1 0.00 0.00 2.07; H2 0.35 -0.95 2.52; H3 0.27 0.81 2.77; N4 -1.52 -0.08 2.01; C5 -2.16 1.29 2.07; H6 -1.58 1.92 2.77; H7 -3.16 1.15 2.52; C8 -2.03 -0.93 3.11; H9 -1.59 -1.94 3.03; H10 -3.12 -1.02 3.03; H11 -1.76 -0.49 4.08; Al(s) 0.85 0.14 0.20; Al(s) -1.91 -0.74 0.12; Al(s) -2.45 2.10 0.20"}, "run_times": ["a search for a fragment's poses with the learned potential PET-MAD (101 atoms): 572 s on 16 vCPUs (AMD EPYC).", "relaxations with a learned potential, and not DFT (101 atoms): 8 s on one shared H100.", "rev-vdW-DF2 relaxation of a slab, 4 runs (90 to 101 atoms): 31 to 127 s each on 16 vCPUs (AMD EPYC, Intel Xeon).", "rev-vdW-DF2 single point on a slab, with a search for lower electronic states, 3 runs (90 to 101 atoms): 43 to 650 s each on 16 vCPUs (Intel Xeon).", "r²SCAN+rVV10 single point on a slab, with a search for lower electronic states, 2 runs (90 to 101 atoms): 135 to 140 s each on 16 vCPUs (AMD EPYC).", "optB88-vdW single point on a slab, with a search for lower electronic states, 2 runs (90 to 101 atoms): 32 to 105 s each on 16 vCPUs (AMD EPYC, Intel Xeon).", "RPBE single point on a slab, with a search for lower electronic states, 2 runs (90 to 101 atoms): 42 to 51 s each on 16 vCPUs (AMD EPYC).", "rev-vdW-DF2 force constants of an adsorbate by finite differences in the DFT code, 2 runs (101 atoms): 485 to 1,340 s each on 16 vCPUs (AMD EPYC, Intel Xeon)."]}